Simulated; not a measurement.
{"fragment": "SiClI", "formula": "SiClI", "face": "tetragonal MoSi₂(110)", "about": "Part of a network of reactions for the thermal atomic layer deposition of MoSi2 on itself. The slab was cut from the crystal at rev-vdW-DF2's lattice (a = 3.215, c = 7.867 Å), and is 6.8 Å thick, with its lowest 50% of atoms held and Mo and Si outermost. In rev-vdW-DF2 its surface energy is 8% above that of the lowest face that was tried, (112), at chemical potentials midway between those of the film's equilibria with its two neighbouring solids. In rev-vdW-DF2's tests of this slab with Cl, CO and an adatom, a finer k-mesh than the energies' moved an energy of adsorption by up to 0.005 eV (0.2%), a wider cell (where the site was the same) by 0.007 eV (0.3%), and more held layers by 0.04 eV (2.1%), where the percentages are of those energies' mean size. The film is taken to be this form of the crystal, though it may grow in another, or be amorphous.", "method": "Plane-wave PAW DFT. rev-vdW-DF2 made the structures and vibrations, from starts that learned potentials proposed, and r²SCAN+rVV10, optB88-vdW and RPBE are single points on those structures. optB88-vdW is close kin to rev-vdW-DF2, so their agreement shows little, and RPBE has no dispersion, so it binds large fragments too weakly. A star marks what is adsorbed. Each fragment is alone in its cell on a clean face, where a film that grows is crowded and rough. Energies are electronic, with no zero-point energy unless they say so. The slab is Mo28Si56, with its lowest 42 atoms held, in a cell of 1.25 nm² by 22.5 Å, with a dipole correction. Its k-mesh is 2×2 shifted for structures and 3×3 for energies, which are extrapolated from a Gaussian smearing of 0.2 eV. Each energy had a search for lower electronic states. rev-vdW-DF2's also tested for a magnet, and the other methods have spin only where it found one. Free molecules and solids were relaxed in rev-vdW-DF2 too, in cells and meshes of their own, and each method has one cutoff for them and the slab. Atoms count as bonded within 1.22 times the sum of their covalent radii plus 0.1 Å, and hollows of different stacking aren't told apart. Wavenumbers are with the slab held still, so by the reduced mass the stretch of a bond to one of its atoms is too low, by up to about half where that atom is much the lighter.", "search": "The learned potential PET-MAD relaxed 112 starts, which were made by docking it at random sites. It then tried 64 changes to the lowest. Another learned potential relaxed 144 more starts. DFT relaxed 6 of the proposed structures. Its state came from none of those searches' starts, but from a second search or a saddle's descent.", "known_errors": ["Against 9 binding energies of H, O and small molecules on Ru, Rh and Ir, derived from measurements, the mean absolute error was 0.33 eV (29% of the mean size) in rev-vdW-DF2, 0.49 (43%) in r²SCAN+rVV10, 0.33 (29%) in optB88-vdW and 0.29 (25%) in RPBE. In rev-vdW-DF2, all of them were too strong. RPBE's error is mostly that of NH₃ and two alkanes, which it binds too weakly or not at all. In rev-vdW-DF2, 7 differences between them of over 0.2 eV (0.61 on average) were 25% off, and 100% had the right sign. So rev-vdW-DF2 missed our pass mark (0.2 eV and 25%, with differences under 50% off and 85% right in sign). Trends between faces are barely tested. No measured case had a halogen, a precursor or a large ligand, or was on Mo or a compound.", "A random 75 early fragments were searched again, about three times as hard and from another seed. In rev-vdW-DF2 that found a state over 0.1 eV lower (3% of a mean formation energy) in 6 of them, by at most 0.8 eV. The larger ones among them had had about 50 to 65 starts on PET-MAD, where later ones have 112."], "first_starts_that_became_something_else_on_PET-MAD": {"SiCl* + I*": 59, "Cl* + I* + Si*": 4, "SiI* + Cl*": 2}, "formation_energy_eV": {"reaction": "HCl(g) + SiH4(g) + HI(g) → SiClI* + 3 H2(g)", "rev-vdW-DF2": -3.25, "r²SCAN+rVV10": -3.11, "optB88-vdW": -3.23, "RPBE": -2.03, "range": "1.22 eV, 42% of their mean size (0.14 eV without RPBE)", "signs": "agree"}, "in_rev-vdW-DF2": {"bonded": "Cl to 1 Mo; Si to 1 Mo and 2 Si; I to 1 Mo", "bonds_to_the_slab_Å": {"Cl1–Mo(s)": [2.48], "Si2–Si(s)": [2.37, 2.37], "Si2–Mo(s)": [3.09], "I3–Mo(s)": [2.8]}, "own_bonds_Å": {"Cl1–Si2": 2.41, "Si2–I3": 2.9}, "bader_charge_e": -0.54, "bader_charges_e": {"Cl1": -0.61, "Si2": 0.44, "I3": -0.37}, "work_function_eV": {"clean": 4.45, "with_it": 4.88}, "d_band_centre_of_the_bonded_atoms_when_clean_eV": -0.11, "largest_move_of_a_slab_atom_Å": 0.19, "wavenumbers_cm-1": "28 58 72 110 125 172 241 243 288", "poses_and_their_eV_above_it_on_the_structures_mesh": [["Cl to 1 Mo; Si to 1 Mo and 2 Si; I to 1 Mo", 0.0], ["Si to 1 Mo and 1 Si; I to 1 Mo", 0.31], ["Si to 1 Mo and 1 Si; I to 1 Mo", 0.32]], "structure_Å": "Cl1 0.00 0.00 2.44; Si2 -0.43 -2.35 2.08; I3 -0.99 -5.12 2.73; Mo(s) -0.01 -0.13 -0.03; Si(s) 0.89 -2.74 0.15; Si(s) -1.80 -2.22 0.15; Mo(s) -0.90 -4.78 -0.05"}, "doubts": ["Some of these results are doubtful; see the notes after them."], "notes_on_the_results": {"doubts": ["In DFT 3 of its 6 starts didn't stay whole, and the lowest of those became SiCl* + I*, so this minimum may be a high and short-lived one, whose energy is no guide to how strongly the face binds it."]}, "run_times": ["a search for a fragment's poses with the learned potential PET-MAD (87 atoms): 354 s on 16 vCPUs (AMD EPYC).", "relaxations with a learned potential, and not DFT (87 atoms): 19 s on one shared H100.", "rev-vdW-DF2 relaxation of a slab, 7 runs (84 to 87 atoms): 23 to 598 s each on 16 vCPUs (AMD EPYC, Intel Xeon).", "rev-vdW-DF2 single point on a slab, with a search for lower electronic states, 3 runs (84 to 87 atoms): 35 to 1,070 s each on 16 vCPUs (AMD EPYC, Intel Xeon).", "r²SCAN+rVV10 single point on a slab, with a search for lower electronic states, 2 runs (84 to 87 atoms): 162 to 251 s each on 16 vCPUs (AMD EPYC, Intel Xeon).", "optB88-vdW single point on a slab, with a search for lower electronic states, 2 runs (84 to 87 atoms): 63 to 97 s each on 16 vCPUs (Intel Xeon).", "RPBE single point on a slab, with a search for lower electronic states, 2 runs (84 to 87 atoms): 64 to 101 s each on 16 vCPUs (Intel Xeon).", "rev-vdW-DF2 force constants of an adsorbate by finite differences in the DFT code (87 atoms): 436 s on 16 vCPUs (Intel Xeon)."]}